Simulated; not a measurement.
{"formula": "PtAuInTe3", "space_group": "Cmcm", "property": "relaxed structure and formation energy", "method": {"name": "r²SCAN+rVV10", "program": "our DFT code"}, "notes": ["A learned potential took the relaxation's first steps, and DFT finished it. No distortion of lower symmetry was looked for, except any that an order of spins or orbitals brings, so the crystal may be unstable against one.", "The values with spin–orbit coupling rest on a further run, with no atom moved. All the others leave it out. In our tests on six compounds, our DFT code and VASP differed by 0.01 eV per atom on average in the coupling's effect on the formation energy.", "The hull is built from a list of measured and predicted phases of these elements, in the same method. Most of those were relaxed by a learned potential and then loosely by DFT, which in a few left the potential's cell as it was.", "In our tests the cohesive energies of 22 transition metals missed by 0.4 eV per atom on average, and a compound carries its elements' errors in proportion.", "The states at the Fermi level are averaged over about 0.1 eV.", "A label such as Te1 counts that element's sites, in the structure's order.", "The formation energy is relative to fcc Pt, fcc Au, fcc In and trigonal Te.", "Our list of phases has no other structure of this formula, so none was compared."], "values": {"formation_energy_eV_per_atom": -0.288, "energy_above_hull_meV_per_atom": 76, "cohesive_energy_eV_per_atom": 3.64, "band_gap_eV": 0.0, "states_at_fermi_level_per_eV_per_atom": 0.33, "unenhanced_sommerfeld_coefficient_mJ_per_K2_per_mol_of_atoms": 0.78, "density_g_per_cm3": 9.87, "volume_Å3_per_atom": 24.94, "magnetic_order": "none", "formation_energy_with_spin_orbit_eV_per_atom": -0.27, "band_gap_with_spin_orbit_eV": 0.0, "states_at_fermi_level_with_spin_orbit_per_eV_per_atom": 0.36, "dimensions_of_bonding": 3, "is_polar": false, "nearest_neighbours_Å": {"Pt–Te": 2.67, "Au–Te": 2.74, "Au–In": 2.79}, "neighbours": {"Pt": "6 Te (4 at 2.67 and 2 at 2.90 Å) [PtTe₆ octahedron, angles 81 to 99°]", "Au": "4 Te (2 at 2.74 and 2 at 2.99 Å) and 2 In at 2.79 Å [AuTe₄, all to one side, with angles of 86 and 168°]", "In": "2 Au at 2.79 Å and 4 Te (2 at 3.03 and 2 at 3.15 Å) [InTe₄, all to one side, with angles of 80, 84 and 154°]", "Te1": "2 Pt at 2.90 Å, 2 Au at 2.99 Å and 2 In at 3.03 Å", "Te2": "2 Pt at 2.67 Å, 1 Au at 2.74 Å and 1 In at 3.15 Å"}, "lowest_mixture_of_other_formulas": [{"formula": "PtTe2", "space_group": "P-3m1", "share_of_atoms": 0.412, "formation_energy_eV_per_atom": -0.427, "structure_is_from": "the Materials Project"}, {"formula": "In7Te10", "space_group": "R32", "share_of_atoms": 0.333, "formation_energy_eV_per_atom": -0.424, "structure_is_from": "the Materials Project"}, {"formula": "Au", "share_of_atoms": 0.167}, {"formula": "PtInTe", "space_group": "Pbca", "share_of_atoms": 0.088, "formation_energy_eV_per_atom": -0.541, "structure_is_by_analogy": true}], "energy_above_that_mixture_meV_per_atom": 76}, "structure": {"cell": {"a": 4.057, "b": 12.733, "c": 11.588}, "sites": [["Pt", "4a", 0, 0, 0], ["Au", "4c", 0, 0.3419, 0.25], ["In", "4c", 0, 0.6912, 0.25], ["Te", "4c", 0, 0.0142, 0.25], ["Te", "8f", 0, 0.3642, 0.0146]], "relaxed_in": "r²SCAN+rVV10", "before_relaxation": {"source": "a calculated one from the Open Quantum Materials Database", "space_group": "Cmcm", "cell": {"a": 3.981, "b": 13.509, "c": 11.34}, "sites": [["Pt", "4a", 0, 0, 0], ["Au", "4c", 0, 0.3391, 0.25], ["In", "4c", 0, 0.6906, 0.25], ["Te", "4c", 0, 0.0113, 0.25], ["Te", "8f", 0, 0.3673, 0.0114]]}}, "notes_on_the_results": {"notes": ["Through its 6 Te, Pt shares edges with 2 Pt, 4 Au and 4 In, and corners with 2 Pt (Pt–Te–Pt 173°). Through its 4 Te, Au shares edges with 4 Pt and 1 In, and corners with 2 Au (Au–Te–Au 86°) and 4 In. Through its 4 Te, In shares edges with 4 Pt and 1 Au, and corners with 4 Au and 2 In (In–Te–In 84°).", "No lower state came from starting with parallel spins."], "on_the_method": {"known_error": "On compounds with a large volume per atom in our tests, it missed measured formation enthalpies by 0.06 eV per atom and volumes by 1.7% on average. Its competing phases and elements may have used any of our builds. Put on one zero, their energies agreed within 0.13 meV per atom in nine of ten, but about one magnetic run in fifty ended in another state."}}, "run_times": {"relaxation_and_ground_state": ["The learned potential PET-MAD, first guess at the structure, which DFT may not use (12 atoms): 10 s on 4 vCPUs (AMD EPYC).", "Our DFT code, r²SCAN+rVV10 single point, 2 runs (12 atoms): 26 s (108 k-points, light settings) and 28 s (40 k-points, spin-polarised) on 4 vCPUs (Intel Xeon).", "Our DFT code, r²SCAN+rVV10 single point, 3 runs (12 atoms): from 8 s (108 k-points, spin-polarised, light settings) to 11 s (288 k-points) on 16 vCPUs (Intel Xeon), summing to 29 s.", "Our DFT code, r²SCAN+rVV10 relaxation, 2 runs (12 atoms): 22 s (162 k-points, 7 steps) and 24 s (288 k-points, 5 steps) on 16 vCPUs (Intel Xeon).", "Our DFT code, r²SCAN+rVV10 single point with band energies (12 atoms, 180 k-points, bands at 160 k-points): 26 s on 16 vCPUs (Intel Xeon).", "Our DFT code, r²SCAN+rVV10 single point with density of states (12 atoms, 96 k-points, 768-point k-mesh for the density of states): 19 s on 16 vCPUs (Intel Xeon).", "Our DFT code, r²SCAN+rVV10+SOC single point with density of states (12 atoms, 96 k-points, 768-point k-mesh for the density of states): 86 s on 16 vCPUs (Intel Xeon).", "Together these used 59 vCPU-minutes."]}}